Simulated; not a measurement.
{"series": "F in place of the O on the dangling bonds in a stack of amorphous Al₂O₃ on monolayer WSe₂", "what_changes": "the site", "about": "These values are gathered from the members' own records, and the series may have further members that aren't given here. A pair of members is compared in the methods that have both. The methods disagree on it if two put it in opposite orders, each by more than any stated margin, and it's otherwise too close to tell if one is within that margin. Signs are counted likewise. A percentage is null where the mean size is within the margin. Agreement between methods doesn't show that they're right.", "quantities": [{"quantity": "the energy that passivation takes up, in eV, with atoms exchanged with their elements and the Fermi level at mid-gap in monolayer WSe₂", "methods_and_checks": ["Plane-wave PAW DFT, with waves that fade out about a cutoff of 510 eV and end at 561, the one k-point (¼, ¼, ¼) and 0.01 eV of Gaussian smearing. The meta-GGA r²SCAN and the screened hybrid HSE06 each relaxed all the atoms, at a fixed lattice. In this stack r²SCAN has rVV10 and HSE06 has D3(BJ), and the others have no dispersion. In the model that corrects for periodic images, the sheet has its bulk crystal's permittivities over one layer's spacing, and a further 0.6 Å of vacuum, with smoothed edges, parts it from the insulator on each side. That width was fitted to the far atoms' potentials in 58 charged states of such stacks with glasses, and in five with h-BN. The learned potential PET-MAD proposed the forms. Each defect is in its lowest held charge, and a group such as OH is whole unless a note says otherwise. A layer's band edges are calculated apart, in the same functional on a k-mesh, and lined up by the potential at its inner atoms. They are the bulk material's, and lack a thin layer's confinement, though a monolayer's are those of the lone sheet. A crystal's have r²SCAN's shift from spin–orbit coupling, which nothing else has, and a glass's lie in the tails of its bands. Against 10 measured activation energies of H₂'s reaction with dangling bonds and of the H's loss, with zero-point terms, HSE06 was 0.35 eV off on average (16% of their size). That missed our marks, but beat predicting no change between like cases. The others' mean misses were: HISS 0.36 eV (17%), r²SCAN 0.39 eV (18%). At the Si and Ge of a channel, its barriers counted from H₂ in the gas were on average 0.33 eV too low (21%), and its energies to free an H atom 0.48 eV too high (18%). Some of the measured barriers count from H₂ dissolved in the oxide, which could move that first error by 0.1 eV (6%) either way. Those are all in Si, SiGe, SiC or SiO₂, and no other material's, passivant's or step's energy was checked. r²SCAN's anharmonic X–H stretches were on average 2.6% from 12 measured ones, some of them on free surfaces. That failed our check, as it did no better between like cases than predicting no change. Against 10 measured levels of dangling bonds at Si and SiC under SiO₂, HSE06 was 0.58 eV off on average (28% of the gap). That failed our check, as it did no better between like cases than predicting no change. On Si its +1/0 levels were on average 0.31 eV too low (28%), and its 0/−1 levels 0.13 eV too high (12%). On SiC those of a C adatom over a second-layer C, which may not be the measured centre, were 2.01 eV too high (62%). Against 46 measured levels of main-group defects in bulk crystals, placed in the middle of such stacks' channels, HSE06 gave a value for 43, and was 0.13 eV off on average (7% of the gap). That missed our marks, but beat predicting no change between like cases. Against 24 measured levels of transition metals placed likewise, HSE06 was 0.18 eV off on average (13% of the gap). That passed our check. Against 9 measured levels in insulators, which are less surely assigned, HSE06 gave a value for 7, and was 0.54 eV off on average (8% of the insulator's calculated gap), mostly too low. That missed our marks, but beat predicting no change between like cases. Against 36 measured valence offsets at insulators, HSE06 was 0.73 eV off on average (36% of their size), mostly too low. That missed our marks, but beat predicting no change between like cases. HSE06's isotropic hyperfine couplings were a median of 22% from 9 measured ones. That missed our marks, but beat predicting no change between like cases."], "members": [{"member": "a dangling bond on O, backed by one Al and one H, at H217, 1.9 Å into the amorphous Al₂O₃ from interface 2, monolayer WSe₂ over amorphous Al₂O₃", "note": "At mid-gap HSE06 has the charge −1 when bare, and 0 with the passivant. Bare: In HSE06's charge −1 the whole sheet has slid along the film, as only so small a cell allows. That is in its energy. With the passivant: In r²SCAN charge 0 lies 0.11 eV lower, by its relaxation alone, once the defect has moved to a site nearby, which isn't counted here.", "HSE06": -1.55, "HISS": -1.68, "r²SCAN": -1.44}, {"member": "a dangling bond on O, backed by one Al and one H, at H218, 0.8 Å into the amorphous Al₂O₃ from interface 2, monolayer WSe₂ over amorphous Al₂O₃", "note": "At mid-gap HSE06 has the charge −1 when bare, and 0 with the passivant.", "HSE06": -1.82, "HISS": -1.97, "r²SCAN": -1.75}, {"member": "a dangling bond on O, backed by one Al, at H219, 1.2 Å into the amorphous Al₂O₃ from interface 2, monolayer WSe₂ over amorphous Al₂O₃", "note": "At mid-gap HSE06 has the charge −1 when bare, and 0 with the passivant. Bare: In HSE06's charge −1 every held start rebonded, so that the defect left the site at which it was made, or spread into the glass. A level to a charge that stayed includes that rearrangement, which needn't be undone when the carrier returns. Bare: In charge 0 the atoms ended in different forms in HSE06 and r²SCAN, so part of their difference is one of structure. Bare: In HSE06's charge +1, 0 and −1 the whole sheet has slid along the film, as only so small a cell allows. That is in its energy. Bare: In HSE06's charge −1 one of the stack's own H atoms has left its bond (O162–H217), which makes another defect. Its energy and levels include that reaction. With the passivant: In HSE06's charge 0 the whole sheet has slid along the film, as only so small a cell allows. That is in its energy.", "HSE06": -1.27, "HISS": -1.38, "r²SCAN": -1.24}, {"member": "a dangling bond on O, backed by one Al, at H220, 1.0 Å into the amorphous Al₂O₃ from interface 2, monolayer WSe₂ over amorphous Al₂O₃", "note": "At mid-gap HSE06 has the charge −1 when bare, and 0 with the passivant. Bare: In r²SCAN charge −1 lies 0.52 eV lower, by its relaxation alone, once the defect has moved to a site nearby, which isn't counted here. Bare: In HSE06's charge +1 and −1 the whole sheet has slid along the film, as only so small a cell allows. That is in its energy. Bare: In HSE06's charge −1 one of the stack's own H atoms has left its bond (O162–H217), which makes another defect. Its energy and levels include that reaction. ", "HSE06": -2.54, "HISS": -2.76, "r²SCAN": -2.42}, {"member": "a dangling bond on O, backed by two Al, at H215, 1.3 Å into the amorphous Al₂O₃ from interface 1, monolayer WSe₂ under amorphous Al₂O₃", "note": "At mid-gap HSE06 has the charge −1 when bare, and 0 with the passivant. Bare: In HSE06's charge −1 every held start rebonded, so that the defect left the site at which it was made, or spread into the glass. Bare: In HSE06's charge −1 one of the stack's own H atoms has left its bond (O154–H214), which makes another defect. Its energy and levels include that reaction.", "HSE06": -0.88, "HISS": -1.02, "r²SCAN": -0.86}, {"member": "a dangling bond on O, backed by two Al, at H216, 1.5 Å into the amorphous Al₂O₃ from interface 1, monolayer WSe₂ under amorphous Al₂O₃", "note": "At mid-gap HSE06 has the charge −1 when bare, and 0 with the passivant. Bare: In HSE06's charge 0 the whole sheet has slid along the film, as only so small a cell allows. That is in its energy.", "HSE06": -2.23, "HISS": -2.43, "r²SCAN": -2.16}], "agreement": {"margin": 0.05, "all methods": {"on_each_member's_sign": {"agree": 6, "disagree": 0}, "on_each_pair's_order": {"agree": 15, "disagree": 0}}, "HISS against HSE06": {"on_each_member's_sign": {"agree": 6, "disagree": 0}, "on_each_pair's_order": {"agree": 15, "disagree": 0}, "mean_difference": -0.158, "mean_absolute_difference_as_percent_of_the_mean_size": 9.2, "mean_absolute_difference_in_changes_between_members_as_percent_of_their_mean_size": 6.7}, "r²SCAN against HSE06": {"on_each_member's_sign": {"agree": 6, "disagree": 0}, "on_each_pair's_order": {"agree": 15, "disagree": 0}, "mean_difference": 0.07, "mean_absolute_difference_as_percent_of_the_mean_size": 4.1, "mean_absolute_difference_in_changes_between_members_as_percent_of_their_mean_size": 6.5}}}]}